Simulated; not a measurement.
{"series": "Selective deposition: MoO₂(acac)₂ [bis(acetylacetonato)dioxomolybdenum], with no inhibitor, on two surfaces. The first is each member in turn, and the second is amorphous Si₃N₄ with 4.3 NH₂ and 4.3 NH per nm²", "what_changes": "the first surface", "about": "These values are gathered from the members' own records, and the series may have further members that aren't given here. A pair of members is compared in the methods that have both. The methods disagree on it if two put it in opposite orders, each by more than any stated margin, and it's otherwise too close to tell if one is within that margin. Signs are counted likewise. A percentage is null where the mean size is within the margin. Agreement between methods doesn't show that they're right.", "quantities": [{"quantity": "log₁₀ of the precursor's uptake on the first surface over that on the second, at 250 °C", "methods_and_checks": ["Plane-wave PAW DFT, on periodic slabs. Learned potentials quenched any glass and proposed the poses and paths, and r²SCAN+rVV10 refined the lowest, so it gives the structures, bond lengths and charges. The other functionals' energies are single points on those structures, with hybrids only where the slab has a gap. A lower pose or path may exist, and only a few sorts of first reaction were searched. Rates are by transition-state theory, with the precursor at 10 Pa, and some vibrations only estimated. They can't exceed the collisions, so methods that reach that limit agree whatever their barriers. The precursor's uptake is how often an empty site gains it for at least a second. Where the bound molecule stays that long, every collision is assumed to count, less any that a calculated saddle before that state turns back. Otherwise it's the collisions times the chance of its likeliest reaction that leaves its central atom there. It has a range where a product can fall back or carry that atom off, or where the whole molecule, if it ignored its neighbours, would fill most sites but leaves within a second, as the further step that uses that state up takes a second or no time. Where r²SCAN+rVV10 has a by-product leave within that second, its calculated exit is the further step, and gives no range. A method that gives a member such a range has no value for it, so the tallies leave it out, and can overstate the agreement. An H that splits off on a metal is assumed not to return. rev-vdW-DF2 and optB88-vdW are close kin, so their agreement shows little. A star marks what is bound to the surface, and ·H a molecule or ligand that has taken up a hydrogen. This method's transition states missed our check against measurements: r²SCAN+rVV10 put 18 of 19, mostly of small molecules on silicon and metals, lower against the gas than experiments do, and was off by 0.38 eV on average (76% of their mean size, or 3.7 decades in a rate at 250 °C), and rev-vdW-DF2 by 0.30 eV (59%). A second check judged r²SCAN+rVV10's mean errors by pass marks that we fixed beforehand. Its measurements are mostly of small molecules, and its desorptions mostly of weakly bound ones, near 200 K. The 55 free-energy barriers to desorption from metals were 22% off, mostly too high, which passes, but is no better than guessing one value for all (rev-vdW-DF2 was 30% off, mostly too low, and misses). Without Au and Ag r²SCAN+rVV10's error is 32%, which would miss. The 31 on bare oxides and graphite were 18% off, which passes (rev-vdW-DF2 was 29% off, and misses). The 20 prefactors of desorption were 1.5 decades off, mostly too high, which only just passes, but is no better than guessing one value for all. The 16 free-energy barriers to a first reaction on metals were 26% off, mostly too low, which misses (rev-vdW-DF2 was 26% off, mostly too low, and misses). The 14 free-energy barriers to a layer's decomposition on metals were 51% off, mostly too high, which misses, and is no better than guessing one value for all (rev-vdW-DF2 was 50% off, and misses). The worst was four times too high, in a perfect layer that left its fragments no free site, and 3 more layers gave no value. The 10 chances that a precursor reacts at a collision were 4.2 decades off, too high in 8, which misses, and is no better than guessing one value for all (rev-vdW-DF2 was 4.0 decades off, too high in 8, and misses). About half of those references are our estimates from the dose that saturates a face, whereas the calculation is for its best site. The 12 chances that H₂ or CH₄ reacts at a collision with a metal were 1.6 decades off, too high in 12, which passes (rev-vdW-DF2 was 1.0 decades off, too high in 10, and passes). The 43 full layers' densities were 27% off, which misses. On metals the outcome was right for 42 of 43 molecules that react on heating, and 18 of 27 that leave whole, which misses. Another 5 of its slowest cases hadn't ended. No rate was checked for a precursor of Mo, Ru or Hf, on a native oxide, or for any precursor on a layer. Such calculations failed our test of whether they predict a measured selectivity. A kinetic rule, which we fixed beforehand, turned their energies into a call of growth on one surface, on the other, or with no selectivity. It was right for 22 of 50 published cases (44%), where always saying “no selectivity” is right for 25. Of the 25 selective cases it got 6 and had 3 backwards, and it called 9 of the other 25 selective. Where all the functionals agreed it was right for 19 of 38. On 24 further cases it got 11, as does that same guess. This tests the slabs, the energies and that rule together, and says nothing of any one energy's accuracy. The simpler comparisons of rates that are given here weren't tested themselves, and neither they nor the methods' agreement should be read as a forecast of whether or where a film grows. Each surface is one small, ideal patch, which is taken to stay as it is. A rate is that of the most reactive site that was found, however scarce, so a face with few such sites can seem as reactive as one with many. Steps, grain boundaries, dirt, later reactions, the precursor's decomposition in the gas and the growth of nuclei are left out, so a ratio of first steps' rates isn't a film's selectivity."], "members": [{"member": "Cu₂O(100) with 5.6 bridging OH per nm² (a model of copper's native oxide)", "note": "By r²SCAN+rVV10, on oxidised Cu the precursor is taken up by reacting (O–H* + MoO₂(acac)₂ → O–MoO₂(acac)* + Hacac), at about 10^4 s⁻¹. On oxidised Cu part of that reaction's way has no calculated top, so the rate may be too high. On Si₃N₄ the precursor is taken up by reacting (N–H* + MoO₂(acac)₂ → N–MoO₂(acac)* + Hacac), at about 10^2 s⁻¹. On Si₃N₄ that reaction may have an easier way than the one that is given, so the rate may be too low. Its calculated uptake is at least tenfold faster on oxidised Cu by r²SCAN+rVV10, but within tenfold on the two by rev-vdW-DF2, optB88-vdW and HSE06-D3(BJ). It's over 1 s⁻¹ on both by all 4 methods. Its binding on oxidised Cu has these doubts. The bound molecule comes within 2.6 Å of its periodic image, so its energy includes that contact. D3's coefficients for Mo switch near these structures, by a step of about 0.13 eV for each such atom, so HSE06-D3(BJ)'s values are less sure. Its reaction on oxidised Cu has these doubts. Another proposed path, which might be lower, came to nothing in DFT. One of its bonds parts where no saddle was located, so its saddle is that of another stage. On its path the molecule comes near its periodic image, so the values include that contact. Its binding on Si₃N₄ has these doubts. D3's coefficients for Mo switch near these structures, by a step of about 0.13 eV for each such atom, so HSE06-D3(BJ)'s values are less sure. Its reaction on Si₃N₄ has these doubts. Another proposed path, which might be lower, came to nothing in DFT.", "r²SCAN+rVV10": 2.2, "rev-vdW-DF2": 0.6, "optB88-vdW": 0.7, "HSE06-D3(BJ)": 0.4}, {"member": "Si(100)-(2×1), with one H on each dimer atom", "note": "By r²SCAN+rVV10, on H-terminated Si the precursor is taken up by reacting (MoO₂(acac)₂ → MoC₁₀H₁₄O₅* + O*), at about 10^-2 s⁻¹. On Si₃N₄ the precursor is taken up by reacting (N–H* + MoO₂(acac)₂ → N–MoO₂(acac)* + Hacac), at about 10^2 s⁻¹. On Si₃N₄ that reaction may have an easier way than the one that is given, so the rate may be too low. Its calculated uptake is at least tenfold faster on Si₃N₄ by all 4 methods. It's over 1 s⁻¹ on both by optB88-vdW. Its binding on H-terminated Si has these doubts. D3's coefficients for Mo switch near these structures, by a step of about 0.11 eV for each such atom, so HSE06-D3(BJ)'s values are less sure. Its binding on Si₃N₄ has these doubts. D3's coefficients for Mo switch near these structures, by a step of about 0.13 eV for each such atom, so HSE06-D3(BJ)'s values are less sure. Its reaction on Si₃N₄ has these doubts. Another proposed path, which might be lower, came to nothing in DFT. Our H-terminated Si(100) is taken to keep all its H, but a dimer's loss of H₂ costs only 2.2 eV on average in r²SCAN+rVV10. So a hot face has some bare dimers, whose reactions are left out, and can outweigh those that are given.", "r²SCAN+rVV10": -3.4, "optB88-vdW": -2.8, "HSE06-D3(BJ)": -4.4}, {"member": "TiN(111), with a full layer of O in the places of the next N, and H on one O in three", "note": "By r²SCAN+rVV10, on oxidised TiN the precursor is taken up by reacting (O–H* + MoO₂(acac)₂ → O–MoO₂(acac)* + Hacac), at about 10^-3 s⁻¹. On oxidised TiN that reaction may have an easier way than the one that is given, so the rate may be too low. On Si₃N₄ the precursor is taken up by reacting (N–H* + MoO₂(acac)₂ → N–MoO₂(acac)* + Hacac), at about 10^2 s⁻¹. On Si₃N₄ that reaction may have an easier way than the one that is given, so the rate may be too low. Its calculated uptake is at least tenfold faster on Si₃N₄ by r²SCAN+rVV10 and rev-vdW-DF2, but left undecided between the two by optB88-vdW. Its binding on oxidised TiN has these doubts. The face has rearranged under the bound molecule, in that 3 of its Ti–N bonds parted. The binding includes that, and no barrier to it was searched for. Its reaction on oxidised TiN has these doubts. Its binding on Si₃N₄ has these doubts. D3's coefficients for Mo switch near these structures, by a step of about 0.13 eV for each such atom, so HSE06-D3(BJ)'s values are less sure. Its reaction on Si₃N₄ has these doubts. Another proposed path, which might be lower, came to nothing in DFT. Our oxidised TiN ends in a closed, ordered layer, in which each O is bonded to three Ti, with no terminal OH or open Ti. In r²SCAN+rVV10 at 250 °C, eight inhibitors reacted 3 to 26 decades more slowly on it than on our amorphous TiO₂, so a real, disordered oxide on TiN may be far more reactive.", "r²SCAN+rVV10": -4.8, "rev-vdW-DF2": -5.4}, {"member": "bare C54-TiSi₂(001)", "note": "By r²SCAN+rVV10, on TiSi₂(001) the precursor binds by 4.7 eV and stays, and is assumed to be taken up at every collision, which is an upper limit, as any barrier on its way in is left out. On TiSi₂(001) the face has to rearrange to reach its bound state. On Si₃N₄ the precursor is taken up by reacting (N–H* + MoO₂(acac)₂ → N–MoO₂(acac)* + Hacac), at about 10^2 s⁻¹. On Si₃N₄ that reaction may have an easier way than the one that is given, so the rate may be too low. Its calculated uptake is at least tenfold faster on TiSi₂(001) by r²SCAN+rVV10 and rev-vdW-DF2, but within tenfold on the two by optB88-vdW. It's over 1 s⁻¹ on both by all 3 methods. Its binding on TiSi₂(001) has these doubts. The face has rearranged under the bound molecule, in that 1 of its Si–Si bonds parted. The binding includes that, and no barrier to it was searched for. One of its paths starts from a minimum at about -5.8 eV in r²SCAN+rVV10, which lies below the bound molecule but wasn't counted as whole. A molecule that settles there is held more firmly, and may face higher barriers, than is given. Its binding on Si₃N₄ has these doubts. D3's coefficients for Mo switch near these structures, by a step of about 0.13 eV for each such atom, so HSE06-D3(BJ)'s values are less sure. Its reaction on Si₃N₄ has these doubts. Another proposed path, which might be lower, came to nothing in DFT.", "r²SCAN+rVV10": 2.2, "rev-vdW-DF2": 3.8, "optB88-vdW": 0.8}, {"member": "bare Co(0001)", "note": "By r²SCAN+rVV10, on Co(0001) the precursor binds by 3.4 eV and stays, and is assumed to be taken up at every collision, which is an upper limit, as any barrier on its way in is left out. On Si₃N₄ the precursor is taken up by reacting (N–H* + MoO₂(acac)₂ → N–MoO₂(acac)* + Hacac), at about 10^2 s⁻¹. On Si₃N₄ that reaction may have an easier way than the one that is given, so the rate may be too low. Its calculated uptake is at least tenfold faster on Co(0001) by r²SCAN+rVV10 and rev-vdW-DF2, but within tenfold on the two by optB88-vdW. It's over 1 s⁻¹ on both by all 3 methods. Its binding on Si₃N₄ has these doubts. D3's coefficients for Mo switch near these structures, by a step of about 0.13 eV for each such atom, so HSE06-D3(BJ)'s values are less sure. Its reaction on Si₃N₄ has these doubts. Another proposed path, which might be lower, came to nothing in DFT.", "r²SCAN+rVV10": 2.2, "rev-vdW-DF2": 3.8, "optB88-vdW": 0.8}, {"member": "bare Cu(111)", "note": "By r²SCAN+rVV10, on Cu(111) the precursor binds by 2.2 eV and stays, and is assumed to be taken up at every collision, which is an upper limit, as any barrier on its way in is left out. On Si₃N₄ the precursor is taken up by reacting (N–H* + MoO₂(acac)₂ → N–MoO₂(acac)* + Hacac), at about 10^2 s⁻¹. On Si₃N₄ that reaction may have an easier way than the one that is given, so the rate may be too low. Its calculated uptake is at least tenfold faster on Cu(111) by r²SCAN+rVV10, but within tenfold on the two by rev-vdW-DF2 and optB88-vdW. It's over 1 s⁻¹ on both by all 3 methods. Its binding on Si₃N₄ has these doubts. D3's coefficients for Mo switch near these structures, by a step of about 0.13 eV for each such atom, so HSE06-D3(BJ)'s values are less sure. Its reaction on Si₃N₄ has these doubts. Another proposed path, which might be lower, came to nothing in DFT.", "r²SCAN+rVV10": 2.2, "rev-vdW-DF2": 0.9, "optB88-vdW": -0.9}, {"member": "bare Mo(110)", "note": "By r²SCAN+rVV10, on Mo(110) the precursor binds by 6.3 eV and stays, and is assumed to be taken up at every collision, which is an upper limit, as any barrier on its way in is left out. On Mo(110) its bound state already has a bond far longer than in the gas, and so is partly reacted. On Si₃N₄ the precursor is taken up by reacting (N–H* + MoO₂(acac)₂ → N–MoO₂(acac)* + Hacac), at about 10^2 s⁻¹. On Si₃N₄ that reaction may have an easier way than the one that is given, so the rate may be too low. Its calculated uptake is at least tenfold faster on Mo(110) by r²SCAN+rVV10 and rev-vdW-DF2, but within tenfold on the two by optB88-vdW. It's over 1 s⁻¹ on both by all 3 methods. Its binding on Mo(110) has these doubts. The bound molecule has a bond far longer than in the gas (Mo–O, by 22%), so it's only loosely called whole. One of its paths starts from a minimum at about -6.7 eV in r²SCAN+rVV10, which lies below the bound molecule but wasn't counted as whole. A molecule that settles there is held more firmly, and may face higher barriers, than is given. Its binding on Si₃N₄ has these doubts. D3's coefficients for Mo switch near these structures, by a step of about 0.13 eV for each such atom, so HSE06-D3(BJ)'s values are less sure. Its reaction on Si₃N₄ has these doubts. Another proposed path, which might be lower, came to nothing in DFT.", "r²SCAN+rVV10": 2.2, "rev-vdW-DF2": 3.8, "optB88-vdW": 0.8}, {"member": "bare Pt(111)", "note": "By r²SCAN+rVV10, on Pt(111) the precursor binds by 2.6 eV and stays, and is assumed to be taken up at every collision, which is an upper limit, as any barrier on its way in is left out. On Si₃N₄ the precursor is taken up by reacting (N–H* + MoO₂(acac)₂ → N–MoO₂(acac)* + Hacac), at about 10^2 s⁻¹. On Si₃N₄ that reaction may have an easier way than the one that is given, so the rate may be too low. Its calculated uptake is at least tenfold faster on Pt(111) by r²SCAN+rVV10 and rev-vdW-DF2, but within tenfold on the two by optB88-vdW. It's over 1 s⁻¹ on both by all 3 methods. Its binding on Si₃N₄ has these doubts. D3's coefficients for Mo switch near these structures, by a step of about 0.13 eV for each such atom, so HSE06-D3(BJ)'s values are less sure. Its reaction on Si₃N₄ has these doubts. Another proposed path, which might be lower, came to nothing in DFT.", "r²SCAN+rVV10": 2.2, "rev-vdW-DF2": 3.8, "optB88-vdW": 0.8}, {"member": "bare Ru(0001)", "note": "By r²SCAN+rVV10, on Ru(0001) the precursor binds by 3.9 eV and stays, and is assumed to be taken up at every collision, which is an upper limit, as any barrier on its way in is left out. On Ru(0001) its bound state already has a bond far longer than in the gas, and so is partly reacted. On Si₃N₄ the precursor is taken up by reacting (N–H* + MoO₂(acac)₂ → N–MoO₂(acac)* + Hacac), at about 10^2 s⁻¹. On Si₃N₄ that reaction may have an easier way than the one that is given, so the rate may be too low. Its calculated uptake is at least tenfold faster on Ru(0001) by r²SCAN+rVV10 and rev-vdW-DF2, but within tenfold on the two by optB88-vdW. It's over 1 s⁻¹ on both by all 3 methods. Its binding on Ru(0001) has these doubts. The bound molecule has a bond far longer than in the gas (Mo–O, by 21%), so it's only loosely called whole. Its binding on Si₃N₄ has these doubts. D3's coefficients for Mo switch near these structures, by a step of about 0.13 eV for each such atom, so HSE06-D3(BJ)'s values are less sure. Its reaction on Si₃N₄ has these doubts. Another proposed path, which might be lower, came to nothing in DFT.", "r²SCAN+rVV10": 2.2, "rev-vdW-DF2": 3.8, "optB88-vdW": 0.8}, {"member": "bare W(110)", "note": "By r²SCAN+rVV10, on W(110) the precursor binds by 6.3 eV and stays, and is assumed to be taken up at every collision, which is an upper limit, as any barrier on its way in is left out. On W(110) its bound state already has a bond far longer than in the gas, and so is partly reacted. On Si₃N₄ the precursor is taken up by reacting (N–H* + MoO₂(acac)₂ → N–MoO₂(acac)* + Hacac), at about 10^2 s⁻¹. On Si₃N₄ that reaction may have an easier way than the one that is given, so the rate may be too low. Its calculated uptake is at least tenfold faster on W(110) by r²SCAN+rVV10 and rev-vdW-DF2, but within tenfold on the two by optB88-vdW. It's over 1 s⁻¹ on both by all 3 methods. Its binding on W(110) has these doubts. The bound molecule has a bond far longer than in the gas (Mo–O, by 24%), so it's only loosely called whole. Its binding on Si₃N₄ has these doubts. D3's coefficients for Mo switch near these structures, by a step of about 0.13 eV for each such atom, so HSE06-D3(BJ)'s values are less sure. Its reaction on Si₃N₄ has these doubts. Another proposed path, which might be lower, came to nothing in DFT.", "r²SCAN+rVV10": 2.2, "rev-vdW-DF2": 3.8, "optB88-vdW": 0.8}, {"member": "bare cubic TaN(100), distorted", "note": "By r²SCAN+rVV10, on TaN(100) the precursor binds by 8.2 eV and stays, and is assumed to be taken up at every collision, which is an upper limit, as any barrier on its way in is left out. On TaN(100) its bound state already has a bond far longer than in the gas, and so is partly reacted. On Si₃N₄ the precursor is taken up by reacting (N–H* + MoO₂(acac)₂ → N–MoO₂(acac)* + Hacac), at about 10^2 s⁻¹. On Si₃N₄ that reaction may have an easier way than the one that is given, so the rate may be too low. Its calculated uptake is at least tenfold faster on TaN(100) by r²SCAN+rVV10 and rev-vdW-DF2, but within tenfold on the two by optB88-vdW. It's over 1 s⁻¹ on both by all 3 methods. Its binding on TaN(100) has these doubts. The bound molecule comes within 2.7 Å of its periodic image, so its energy includes that contact. The bound molecule has a bond far longer than in the gas (Mo–O, by 111%), so it's only loosely called whole. Its binding, and the barriers that count from it, are those of a molecule that has already opened or partly come apart. The single point of the bound molecule has a force of 0.14 eV/Å, where the run that made its structure had 0.03. That run had no spin, and the single point has moments. Its binding on Si₃N₄ has these doubts. D3's coefficients for Mo switch near these structures, by a step of about 0.13 eV for each such atom, so HSE06-D3(BJ)'s values are less sure. Its reaction on Si₃N₄ has these doubts. Another proposed path, which might be lower, came to nothing in DFT. Our TaN(100) has only three planes, which may be too few. ", "r²SCAN+rVV10": 2.2, "rev-vdW-DF2": 3.8, "optB88-vdW": 0.8}]}, {"quantity": "the precursor's binding energy on the first clean surface less that on the second, in eV, which is negative where the first binds it more strongly", "methods_and_checks": ["Plane-wave PAW DFT, on periodic slabs. Learned potentials quenched any glass and proposed the poses and paths, and r²SCAN+rVV10 refined the lowest, so it gives the structures, bond lengths and charges. The other functionals' energies are single points on those structures, with hybrids only where the slab has a gap. A lower pose or path may exist, and only a few sorts of first reaction were searched. This method's transition states missed our check against measurements: r²SCAN+rVV10 put 18 of 19, mostly of small molecules on silicon and metals, lower against the gas than experiments do, and was off by 0.38 eV on average (76% of their mean size, or 3.7 decades in a rate at 250 °C), and rev-vdW-DF2 by 0.30 eV (59%). A second check judged r²SCAN+rVV10's mean errors by pass marks that we fixed beforehand. Its measurements are mostly of small molecules, and its desorptions mostly of weakly bound ones, near 200 K. The 55 free-energy barriers to desorption from metals were 22% off, mostly too high, which passes, but is no better than guessing one value for all (rev-vdW-DF2 was 30% off, mostly too low, and misses). Without Au and Ag r²SCAN+rVV10's error is 32%, which would miss. The 31 on bare oxides and graphite were 18% off, which passes (rev-vdW-DF2 was 29% off, and misses). The 20 prefactors of desorption were 1.5 decades off, mostly too high, which only just passes, but is no better than guessing one value for all. The 16 free-energy barriers to a first reaction on metals were 26% off, mostly too low, which misses (rev-vdW-DF2 was 26% off, mostly too low, and misses). The 14 free-energy barriers to a layer's decomposition on metals were 51% off, mostly too high, which misses, and is no better than guessing one value for all (rev-vdW-DF2 was 50% off, and misses). The worst was four times too high, in a perfect layer that left its fragments no free site, and 3 more layers gave no value. The 10 chances that a precursor reacts at a collision were 4.2 decades off, too high in 8, which misses, and is no better than guessing one value for all (rev-vdW-DF2 was 4.0 decades off, too high in 8, and misses). About half of those references are our estimates from the dose that saturates a face, whereas the calculation is for its best site. The 12 chances that H₂ or CH₄ reacts at a collision with a metal were 1.6 decades off, too high in 12, which passes (rev-vdW-DF2 was 1.0 decades off, too high in 10, and passes). The 43 full layers' densities were 27% off, which misses. On metals the outcome was right for 42 of 43 molecules that react on heating, and 18 of 27 that leave whole, which misses. Another 5 of its slowest cases hadn't ended. No rate was checked for a precursor of Mo, Ru or Hf, on a native oxide, or for any precursor on a layer. These are calculated steps on ideal slabs, and no forecast of whether or where a film grows, even where the methods agree. A rule that we built on such steps called 22 of 50 published cases of selective deposition rightly (44%), where always saying “no selectivity” gets 25."], "members": [{"member": "Cu₂O(100) with 5.6 bridging OH per nm² (a model of copper's native oxide)", "note": "Its binding on oxidised Cu has these doubts. The bound molecule comes within 2.6 Å of its periodic image, so its energy includes that contact. D3's coefficients for Mo switch near these structures, by a step of about 0.13 eV for each such atom, so HSE06-D3(BJ)'s values are less sure. Its binding on Si₃N₄ has these doubts. D3's coefficients for Mo switch near these structures, by a step of about 0.13 eV for each such atom, so HSE06-D3(BJ)'s values are less sure.", "r²SCAN+rVV10": -0.49, "rev-vdW-DF2": -0.14, "optB88-vdW": -0.14, "HSE06-D3(BJ)": 0.02}, {"member": "Si(100)-(2×1), with one H on each dimer atom", "note": "Its binding on H-terminated Si has these doubts. D3's coefficients for Mo switch near these structures, by a step of about 0.11 eV for each such atom, so HSE06-D3(BJ)'s values are less sure. Its binding on Si₃N₄ has these doubts. D3's coefficients for Mo switch near these structures, by a step of about 0.13 eV for each such atom, so HSE06-D3(BJ)'s values are less sure. Our H-terminated Si(100) is taken to keep all its H, but a dimer's loss of H₂ costs only 2.2 eV on average in r²SCAN+rVV10. So a hot face has some bare dimers, whose reactions are left out, and can outweigh those that are given.", "r²SCAN+rVV10": 0.42, "rev-vdW-DF2": 0.26, "optB88-vdW": 0.35, "HSE06-D3(BJ)": 0.34}, {"member": "TiN(111), with a full layer of O in the places of the next N, and H on one O in three", "note": "Its binding on oxidised TiN has these doubts. The face has rearranged under the bound molecule, in that 3 of its Ti–N bonds parted. The binding includes that, and no barrier to it was searched for. Its binding on Si₃N₄ has these doubts. D3's coefficients for Mo switch near these structures, by a step of about 0.13 eV for each such atom, so HSE06-D3(BJ)'s values are less sure. Our oxidised TiN ends in a closed, ordered layer, in which each O is bonded to three Ti, with no terminal OH or open Ti. In r²SCAN+rVV10 at 250 °C, eight inhibitors reacted 3 to 26 decades more slowly on it than on our amorphous TiO₂, so a real, disordered oxide on TiN may be far more reactive.", "r²SCAN+rVV10": -0.55, "rev-vdW-DF2": -0.3, "optB88-vdW": -0.44}, {"member": "amorphous MoO₃ with 4.1 OH per nm² (a model of molybdenum's native oxide)", "note": "Its binding on oxidised Mo has these doubts. D3's coefficients for Mo switch near these structures, by a step of about 0.18 eV for each such atom, so HSE06-D3(BJ)'s values are less sure. Its binding on Si₃N₄ has these doubts. D3's coefficients for Mo switch near these structures, by a step of about 0.13 eV for each such atom, so HSE06-D3(BJ)'s values are less sure.", "r²SCAN+rVV10": -0.54, "rev-vdW-DF2": -0.54, "optB88-vdW": -0.57, "HSE06-D3(BJ)": -0.32}, {"member": "bare C54-TiSi₂(001)", "note": "Its binding on TiSi₂(001) has these doubts. The face has rearranged under the bound molecule, in that 1 of its Si–Si bonds parted. The binding includes that, and no barrier to it was searched for. One of its paths starts from a minimum at about -5.8 eV in r²SCAN+rVV10, which lies below the bound molecule but wasn't counted as whole. A molecule that settles there is held more firmly, and may face higher barriers, than is given. Its binding on Si₃N₄ has these doubts. D3's coefficients for Mo switch near these structures, by a step of about 0.13 eV for each such atom, so HSE06-D3(BJ)'s values are less sure.", "r²SCAN+rVV10": -3.53, "rev-vdW-DF2": -3.17, "optB88-vdW": -2.96}, {"member": "bare Co(0001)", "note": "Its binding on Si₃N₄ has these doubts. D3's coefficients for Mo switch near these structures, by a step of about 0.13 eV for each such atom, so HSE06-D3(BJ)'s values are less sure.", "r²SCAN+rVV10": -2.23, "rev-vdW-DF2": -1.36, "optB88-vdW": -1.21}, {"member": "bare Cu(111)", "note": "Its binding on Si₃N₄ has these doubts. D3's coefficients for Mo switch near these structures, by a step of about 0.13 eV for each such atom, so HSE06-D3(BJ)'s values are less sure.", "r²SCAN+rVV10": -0.99, "rev-vdW-DF2": -0.36, "optB88-vdW": -0.25}, {"member": "bare Mo(110)", "note": "Its binding on Mo(110) has these doubts. The bound molecule has a bond far longer than in the gas (Mo–O, by 22%), so it's only loosely called whole. One of its paths starts from a minimum at about -6.7 eV in r²SCAN+rVV10, which lies below the bound molecule but wasn't counted as whole. A molecule that settles there is held more firmly, and may face higher barriers, than is given. Its binding on Si₃N₄ has these doubts. D3's coefficients for Mo switch near these structures, by a step of about 0.13 eV for each such atom, so HSE06-D3(BJ)'s values are less sure.", "r²SCAN+rVV10": -5.1, "rev-vdW-DF2": -4.72, "optB88-vdW": -4.32}, {"member": "bare Pt(111)", "note": "Its binding on Si₃N₄ has these doubts. D3's coefficients for Mo switch near these structures, by a step of about 0.13 eV for each such atom, so HSE06-D3(BJ)'s values are less sure.", "r²SCAN+rVV10": -1.42, "rev-vdW-DF2": -0.74, "optB88-vdW": -0.36}, {"member": "bare Ru(0001)", "note": "Its binding on Ru(0001) has these doubts. The bound molecule has a bond far longer than in the gas (Mo–O, by 21%), so it's only loosely called whole. Its binding on Si₃N₄ has these doubts. D3's coefficients for Mo switch near these structures, by a step of about 0.13 eV for each such atom, so HSE06-D3(BJ)'s values are less sure.", "r²SCAN+rVV10": -2.73, "rev-vdW-DF2": -2.19, "optB88-vdW": -1.79}, {"member": "bare W(110)", "note": "Its binding on W(110) has these doubts. The bound molecule has a bond far longer than in the gas (Mo–O, by 24%), so it's only loosely called whole. Its binding on Si₃N₄ has these doubts. D3's coefficients for Mo switch near these structures, by a step of about 0.13 eV for each such atom, so HSE06-D3(BJ)'s values are less sure.", "r²SCAN+rVV10": -5.1, "rev-vdW-DF2": -4.31, "optB88-vdW": -3.88}, {"member": "bare cubic TaN(100), distorted", "note": "Its binding on TaN(100) has these doubts. The bound molecule comes within 2.7 Å of its periodic image, so its energy includes that contact. The bound molecule has a bond far longer than in the gas (Mo–O, by 111%), so it's only loosely called whole. Its binding, and the barriers that count from it, are those of a molecule that has already opened or partly come apart. The single point of the bound molecule has a force of 0.14 eV/Å, where the run that made its structure had 0.03. That run had no spin, and the single point has moments. Its binding on Si₃N₄ has these doubts. D3's coefficients for Mo switch near these structures, by a step of about 0.13 eV for each such atom, so HSE06-D3(BJ)'s values are less sure. Our TaN(100) has only three planes, which may be too few. ", "r²SCAN+rVV10": -7.0, "rev-vdW-DF2": -6.1, "optB88-vdW": -6.13}]}]}